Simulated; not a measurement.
{"material": "Pm-3n V₃Sb(110) on Pm-3m FeCo(110)", "family": "joints between two conductors", "design": {"substrate": "FeCo", "film": "V3Sb", "fit": 1}, "method": "One abrupt interface between two stoichiometric slabs in vacuum, at 0 K, with the film strained to the substrate. Indices are on the axes of each space group's standard setting. Each crystal was relaxed beforehand in r²SCAN+rVV10 in VASP. The learned potential PET-MAD ranked its faces and endings, and with D3 chose the arrangement, and but for magnetic metals and some other magnets set the film's thinning and inner displacements and each slab's far face, which DFT holds as they are. r²SCAN+rVV10 in our DFT code (PAW, 480 eV, dipole correction) relaxed up to 6 Å on each side of the interface, and the same atoms of each slab alone, for up to three pairs of endings. The values are those of the pair with the highest work of separation less the cost of its two cuts, which is the potential's less what the bare slabs gain in DFT.", "check_against_measurements": {"summary": "The works were compared with published values for 30 pairs. The 6 pairs of solid elements, whose values rest on estimated surface energies, were 0.27 J/m² off (root mean square), but the 24 of a metal on a carbide, nitride or boride, mostly measured as liquid drops and then raised by 28% (the median by which the solid metals' calculated surface energies exceed their liquids' measured surface tensions), were 1.3 J/m² too high on average, and their differences hardly beat predicting none (1.15 against 1.26 J/m²). The work functions of 41 faces, nearly all of elements, were 0.31 eV off, and 0.11 eV too low on average. Works between other compounds, and the distance, are unchecked. About a fifth of the library was added after this comparison: most of its magnets, ordered alloys and semimetals, every crystal of over 24 atoms, and those with Pr, Nd or a noble gas.", "properties": {"work of separation": {"bar": "missed, with an error in a change of 1.18 J/m², against a bar of 0.45 and 1.44 for predicting no change", "least_change_taken_as_resolved": "1.45 J/m²"}, "contact potential": {"bar": "missed, with an error in a change of 0.41 eV, against a bar of 0.30 and 0.82 for predicting no change", "least_change_taken_as_resolved": "0.45 eV"}}}, "warnings": ["Nothing tests how far the two crystals would react in time, or whether this interface could be grown. Other faces, endings or oxygen contents can give very different values."], "substrate": {"formula": "FeCo", "space_group": "Pm-3m", "lattice_lengths_A": [2.828, 2.828, 2.828], "face": "(110)", "cells_in_the_ending": 1, "outer_planes_before_relaxing": "FeCo, FeCo at 2.0 Å", "on_the_relaxed_bare_face": "each element's outermost atom lies at a depth of 0.0 Å for Fe and 0.1 Å for Co", "bare_work_function_eV": 5.03}, "film": {"formula": "V3Sb", "space_group": "Pm-3n", "lattice_lengths_A": [4.899, 4.899, 4.899], "face": "(110)", "cells_in_the_ending": 1, "outer_planes_before_relaxing": "V₂, V₂ at 0.9 Å, V₂ at 1.7 Å, Sb₂ at 2.6 Å", "on_the_relaxed_bare_face": "each element's outermost atom lies at a depth of 0.0 Å for V and 2.5 Å for Sb", "note": "The lattice lengths are the unstrained crystal's, and the bare levels the strained film's.", "bare_work_function_eV": 3.87}, "fit": "1 cell of V₃Sb(110) on 3 of FeCo(110), with [001] along [1-11], in 33.9 Å² and 68 atoms; the film is strained by +0.0% and +0.0% in the plane and +0.1% along its normal", "values": {"work_of_separation_J_per_m2": 4.98, "shortest_distance_across_A": 2.27, "contact_potential_eV": -1.16}, "standard_errors": {}, "definitions": {"work_of_separation_J_per_m2": "The energy to part the interface into two relaxed slabs, with the film still strained.", "shortest_distance_across_A": "The shortest distance between an atom of the substrate and one of the film.", "contact_potential_eV": "The film's work function less the substrate's, on the bare faces that join."}, "search": ["the learned potential PET-MAD, with D3's dispersion, relaxed 30 placings of 3 pairs of endings, and has a work of separation of 5.89 J/m² for this one", "FeCo ends, before relaxing and in one cell of its face, in FeCo, FeCo at 2.0 Å", "V₃Sb ends, before relaxing and in one cell of its face, in V₂, V₂ at 0.9 Å, V₂ at 1.7 Å, Sb₂ at 2.6 Å", "the potential has no spin, and was given Cr in place of Fe and Ni in place of Co", "in the search, ferromagnetic FeCo kept its bulk's structure throughout"], "other_endings": [], "bonding": "shortest distance across 2.27 Å (V–Fe, the film's atom first); contacts within 1.17 times their covalent radii and 0.7 Å of both atoms' shortest: V–Fe 17.7 per nm² at 2.27–2.68 Å, V–Co 29.5 per nm² at 2.40–3.25 Å", "structure": {"cell_A": [[2.828, 3.999, 0.0], [-5.656, 3.999, 0.0], [0.0, 0.0, 38.4]], "symbols": "Fe Co Fe Co Fe Co Fe Co Fe Co Fe Co Fe Co Fe Co Fe Co Fe Co Fe Co Fe Co Fe Co Fe Co Fe Co Fe Co Fe Co Fe Co Sb Sb V V V V V V Sb Sb V V V V V V Sb Sb V V V V V V Sb Sb V V V V V V", "substrate_atoms": 36, "positions_from_the_learned_potential_A": [[-2.83, 6.0, 7.01], [-1.41, 4.0, 7.01], [-2.83, 4.0, 9.01], [-1.41, 6.0, 9.01], [-2.83, 6.0, 11.01], [-1.41, 4.0, 11.01], [-2.83, 4.0, 13.01], [-1.41, 6.0, 13.01], [-2.83, 6.0, 15.01], [-1.41, 4.0, 15.01], [-2.83, 4.0, 17.01], [-1.41, 6.0, 17.01], [0.0, 2.0, 7.01], [-4.24, 4.0, 7.01], [0.0, 0.0, 9.01], [1.41, 2.0, 9.01], [0.0, 2.0, 11.01], [-4.24, 4.0, 11.01], [0.0, 0.0, 13.01], [1.41, 2.0, 13.01], [0.0, 2.0, 15.01], [-4.24, 4.0, 15.01], [0.0, 0.0, 17.01], [1.41, 2.0, 17.01], [-0.0, 6.0, 7.01], [1.41, 4.0, 7.01], [0.0, 4.0, 9.01], [-1.41, 2.0, 9.01], [-0.0, 6.0, 11.01], [1.41, 4.0, 11.01], [0.0, 4.0, 13.01], [-1.41, 2.0, 13.01], [-0.0, 6.0, 15.01], [1.41, 4.0, 15.01], [0.0, 4.0, 17.01], [-1.41, 2.0, 17.01], [-0.69, 1.99, 31.39], [-2.13, 6.0, 31.39], [0.03, 4.47, 30.48], [-2.86, 3.52, 30.47], [-4.24, 5.99, 29.59], [-2.82, 7.99, 29.59], [-1.37, 5.47, 28.81], [-1.45, 2.52, 28.81], [-3.53, 3.99, 27.89], [0.71, 3.99, 27.9], [-2.83, 6.5, 27.06], [0.01, 1.49, 27.06], [-1.41, 3.99, 26.19], [0.0, 5.99, 26.19], [1.42, 3.49, 25.33], [-4.24, 4.49, 25.32], [-0.7, 1.99, 24.46], [-2.12, 5.99, 24.46], [-0.0, 4.5, 23.62], [-2.82, 3.49, 23.62], [-4.24, 5.99, 22.75], [-2.83, 7.99, 22.75], [-1.43, 5.51, 21.87], [-1.39, 2.47, 21.87], [-3.51, 3.99, 21.09], [0.68, 4.0, 21.09], [-2.77, 6.46, 20.0], [-0.05, 1.53, 20.01], [-1.41, 4.0, 19.17], [0.0, 5.99, 19.22], [1.31, 3.69, 18.61], [-4.13, 4.3, 18.61]], "relaxed_positions_A": [[-2.83, 6.0, 7.01], [-1.41, 4.0, 7.01], [-2.83, 4.0, 9.01], [-1.41, 6.0, 9.01], [-2.83, 6.0, 11.01], [-1.41, 4.0, 11.01], [-2.82, 4.0, 13.01], [-1.4, 6.0, 13.01], [-2.8, 5.99, 15.01], [-1.41, 4.0, 14.99], [-2.76, 3.92, 17.0], [-1.48, 6.01, 17.16], [0.0, 2.0, 7.01], [-4.24, 4.0, 7.01], [0.0, 0.0, 9.01], [1.41, 2.0, 9.01], [0.0, 2.0, 11.01], [-4.24, 4.0, 11.01], [0.0, 0.0, 13.01], [1.41, 2.0, 13.01], [-0.03, 2.01, 15.01], [-4.22, 3.99, 14.98], [-0.0, 0.0, 16.89], [1.41, 2.0, 16.84], [0.0, 6.0, 7.01], [1.41, 4.0, 7.01], [0.0, 4.0, 9.01], [-1.41, 2.0, 9.01], [0.0, 6.0, 11.01], [1.41, 4.0, 11.01], [-0.01, 4.0, 13.01], [-1.42, 2.0, 13.01], [0.0, 6.0, 15.08], [1.39, 4.01, 14.98], [-0.07, 4.08, 17.0], [-1.35, 1.99, 17.16], [-0.7, 1.99, 31.57], [-2.13, 6.01, 31.57], [0.03, 4.48, 30.66], [-2.86, 3.52, 30.66], [-4.25, 6.0, 29.78], [-2.83, 8.0, 29.78], [-1.38, 5.47, 29.0], [-1.45, 2.53, 29.0], [-3.53, 4.0, 28.08], [0.71, 4.0, 28.08], [-2.84, 6.5, 27.25], [0.01, 1.5, 27.25], [-1.41, 4.0, 26.38], [0.0, 6.0, 26.38], [1.41, 3.5, 25.51], [-4.24, 4.5, 25.51], [-0.71, 2.0, 24.65], [-2.12, 6.0, 24.64], [-0.0, 4.51, 23.75], [-2.83, 3.49, 23.75], [-4.24, 6.0, 22.93], [-2.83, 8.0, 22.92], [-1.43, 5.52, 22.04], [-1.39, 2.48, 22.04], [-3.51, 4.0, 21.2], [0.69, 3.99, 21.2], [-2.75, 6.47, 20.12], [-0.08, 1.53, 20.12], [-1.41, 4.0, 19.31], [0.0, 6.0, 19.33], [1.33, 3.52, 18.7], [-4.16, 4.48, 18.7]], "largest_force_eV_per_A": 0.048}, "run_times": ["structure search with the learned potential PET-MAD and D3 (68 atoms): 191 s on 16 vCPUs (AMD EPYC).", "r²SCAN+rVV10 relaxation of a slab in our DFT code, 3 runs (32 to 68 atoms): 49 to 1,260 s each on 16 vCPUs (AMD EPYC, Intel Xeon).", "r²SCAN+rVV10 single point of a slab in our DFT code (68 atoms): 527 s on 60 vCPUs (Intel Xeon).", "r²SCAN+rVV10 single point of a slab in our DFT code, 2 runs (32 to 36 atoms): 59 to 64 s each on 16 vCPUs (AMD EPYC, Intel Xeon).", "r²SCAN+rVV10 single point of a slab in our DFT code, with no result as it stopped with an error, 2 runs: 711 to 1,544 s each on 16 vCPUs (Intel Xeon)."]}